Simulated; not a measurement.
{"formula": "Ba2IrPt3Ge4", "space_group": "P-4m2", "property": "orbital make-up of the electronic states", "method": {"name": "r²SCAN, with Löwdin's projections of the states", "program": "our DFT code", "known_error": "In our tests on 61 crystals, our DFT code and VASP agreed within 0.05 eV on a centre and 1 point on a share nine times in ten, but another choice of orbitals often changes a share by 10 to 60% of itself, and typically moves a centre by 0.1 eV, or by 0.3 for an early metal's d and 0.7 for a metal's p."}, "notes": ["Our DFT code projects the states on free atoms' orbitals, made orthogonal by Löwdin's method, and our own script averages over energy, so counts and shares are approximate.", "A shell's centre is the mean energy of the middle 80% of its filled states, over all its element's atoms, and its marks are the means around their 10% and 90% points. Its count includes its share of the bonds, so a formally empty shell has one too.", "Energies are from the Fermi level, and states are counted down to −12 eV, or −17 for Ba 5p, Ge 4s and Ge 4p. A shell may have gaps between its marks, so its centre is a mean and needn't be a level. Weight in a distant band can pull a mark far out, and the centre too.", "Densities of states are of both spins, and are converged to about 5%, except beside narrow peaks and in dips. Those at the Fermi level are averaged over about 0.1 eV, so beside a steep edge they take in its tail.", "The rest of the states lies in shells that aren't named, such as most elements' outer s, or in no orbital, as between the atoms. Most metals' empty p shells aren't projected on, so their neighbours' counts and shares take in part of that weight.", "The empty d shell of Ba is projected on for the shares, and not for the counts.", "The d shell of Ba is wide enough to take in part of the neighbours' states, so its weight at the Fermi level can be too high.", "These states are calculated without spin–orbit coupling, which would split Ba 5p, Ir 5d and Pt 5d."], "caution": "The crystal's structure or ground state is in some doubt; see the notes after the results.", "values": {"filled_shells": {"Ba 5p": {"electrons_per_atom": 6.0, "centre_eV": -13.15, "lower_mark_eV": -13.4, "upper_mark_eV": -11.2}, "Ir 5d": {"electrons_per_atom": 8.2, "centre_eV": -2.84, "lower_mark_eV": -5.0, "upper_mark_eV": -1.2}, "Pt 5d": {"electrons_per_atom": 9.0, "centre_eV": -3.64, "lower_mark_eV": -5.4, "upper_mark_eV": -1.9}, "Ge 4s": {"electrons_per_atom": 1.6, "centre_eV": -8.78, "lower_mark_eV": -10.9, "upper_mark_eV": -2.3}, "Ge 4p": {"electrons_per_atom": 2.9, "centre_eV": -3.57, "lower_mark_eV": -7.2, "upper_mark_eV": -0.5}}, "states_at_the_fermi_level_per_eV_per_atom": 0.5, "mean_states_per_eV_per_atom_in_ranges_from_the_fermi_level": {"−1.5 to 0 eV": 0.48, "−0.3 to 0 eV": 0.6, "0 to 0.3 eV": 0.49, "0 to 1.5 eV": 0.44}, "shares_at_the_fermi_level_percent": {"Ge 4p": 35, "Pt 5d": 19, "Ba 5d": 18, "Ir 5d": 17, "Ge 4s": 3, "the rest": 8}, "states_at_the_fermi_level_per_eV_per_atom_of_its_element": {"Ba 5d": 0.44, "Ir 5d": 0.85, "Pt 5d": 0.31, "Ge 4s": 0.033, "Ge 4p": 0.44}}, "structure": {"cell": {"a": 4.415, "c": 10.602}, "sites": [["Ba", "2g", 0, 0.5, 0.2549], ["Ir", "1a", 0, 0, 0], ["Pt", "1b", 0.5, 0.5, 0], ["Pt", "2g", 0, 0.5, 0.6188], ["Ge", "1c", 0.5, 0.5, 0.5], ["Ge", "1d", 0, 0, 0.5], ["Ge", "2g", 0, 0.5, 0.8795]], "relaxed_in": "r²SCAN", "starting_structure": "a calculated one from the Alexandria database"}, "ground_state": {"method": "r²SCAN", "program": "our DFT code", "energy_above_hull_meV_per_atom": 71, "magnetic_order": "antiferromagnetic", "kind_of_order_is_decided_in_this_method": false}, "notes_on_the_results": {"notes": ["Within 1.5 eV of the Fermi level the density of states, per eV and atom and averaged over about 0.1 eV, is highest (0.69) at −0.25 eV. It stays above half of that from −0.68 to +1.28 eV. Within 1.5 eV of the Fermi level it is lowest (0.29) at +1.45 eV.", "The remaining notes are on the crystal's structure and ground state.", "The magnetic order is undecided, since the lowest states are too close to rank with confidence. Only some starts reach its moments, and DFT often gives such a metal moments that the real one lacks, so this one's may not be real.", "Spin–orbit coupling takes the ground state's largest spin moment from 0.23 to 0.16 μB."]}, "run_times": {"this_property": ["Our DFT code, r²SCAN single point with density of states, 2 runs (20 atoms, 6×6×6 k-mesh, 11×11×11 k-mesh for the density of states, spin-polarised): 2.6 to 2.8 min each on 16 vCPUs (AMD EPYC).", "Of these, the runs added for the analysis of the shells (methods run: r²SCAN) used 42 vCPU-minutes.", "Of these, the runs added for the analysis of the Fermi level (methods run: r²SCAN) used 45 vCPU-minutes.", "A calculation may also rest on runs that weren't added for it."]}}